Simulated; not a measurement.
{"formula": "ZnSe", "space_group": "F-43m", "property": "a dopant's or impurity's charge states, levels and formation energy", "of": {"defect": "interstitial Ta"}, "series": ["Guests between the atoms in ZnSe (F-43m)", "Ta between the atoms in different crystals"], "results": {"r²SCAN": {"method": {"name": "r²SCAN supercell at one k-point, searched from several starting structures in PBEsol, with more supplied afterwards, corrected for its size, and set against HSE06's band edges, with the energies of the states that are stable or nearly so from a larger supercell of 128 atoms", "program": "VASP 6.6.1 for the supercells and the alignment of the band edges, and our DFT code for the host's permittivities, gap in HSE06 and competing phases, with our own scripts for the search, the relaxations and the size correction", "known_error": "As it's run here, against 10 measured levels of interstitials (all in Si or Ge), this method was 0.08 eV off on average, or 7% of the gap (18% at worst), where guessing mid-gap is 27% off. Any that it didn't find in the gap (2) count as at its edge. That passed our mark. As it's run here, against 33 measured levels of 4d and 5d metals on a site (21 in Si or Ge), this method was 0.18 eV off on average, or 14% of the gap (35% at worst), and mostly too high, where guessing mid-gap is 26% off. Any that it didn't find in the gap (5) count as at its edge. That passed our mark. The tests of the method as it's run here weren't blind: the calculation, and our rules for which values count, were refined after results on those cases had been seen, though nothing was fitted to them. Formation energies were checked only for 8 interstitial 3d metals in Si, and were 0.43 eV (16%) from measured ones on average, and mostly too low.", "formation_energies": "They are VASP's, all lowered by 0.07 eV, which is our DFT code's difference from it on single points at a charge of +2, each with its own elements. That is because VASP's PAW files here are lighter."}, "values": {"host_band_gap_in_HSE06_eV": 2.42, "stable_charges": [4, 3, 2, 1, 0], "further_charges_may_be_stable": true, "transition_levels": [{"charges": "+4/+3", "above_valence_band_eV": 0.26, "below_conduction_band_eV": 2.16}, {"charges": "+3/+2", "above_valence_band_eV": 0.41, "below_conduction_band_eV": 2.01}, {"charges": "+2/+1", "above_valence_band_eV": 1.93, "below_conduction_band_eV": 0.49}, {"charges": "+1/0", "above_valence_band_eV": null, "below_conduction_band_eV": null}], "formation_energy_with_fermi_level_at_valence_band_top_eV": {"+5": 0.7, "+4": 0.58, "+3": 0.84, "+2": 1.25, "+1": 3.18, "0": null, "-1": 8.67}, "formation_energy_with_fermi_level_in_mid_gap_eV": 3.67, "growth_for_these_energies": {"favours_the_defect": "most", "chemical_potentials_from_elements_at_0_K_eV": {"Ta": -0.06}, "in_equilibrium_with": ["solid Ta₆Zn₇ from the Materials Project", "solid Ta₃Se₂ (structure by analogy)"]}, "unpaired_electrons": {"+4": 1, "+3": 2, "+2": 3, "+1": 2}, "capture_of_a_carrier": {"charge_before": 1, "captures": "hole", "zero_phonon_line_eV": 1.93, "relaxation_energy_eV": 0.43, "mean_phonon_energy_meV": 20, "huang_rhys_factor": 21.9, "classical_barrier_to_nonradiative_capture_eV": 1.31, "emission_peak_if_radiative_eV": 1.5, "emission_width_at_300_K_eV": 0.36}}, "bader_charges": {"method": "Bader's partition of r²SCAN's density in our DFT code, on VASP's structures and spins, in units of e. They are usually much smaller than formal charges.", "by_the_cell's_charge": {"+4": {"guest": 1.74, "nearest_neighbours": [{"element": "Zn", "count": 1, "mean_charge": 0.82, "in_the_perfect_crystal": 0.84}, {"element": "Se", "count": 4, "mean_charge": -0.83, "in_the_perfect_crystal": -0.84}]}, "+3": {"guest": 1.48, "nearest_neighbours": [{"element": "Zn", "count": 4, "mean_charge": 0.78, "in_the_perfect_crystal": 0.84}, {"element": "Se", "count": 6, "mean_charge": -0.84, "in_the_perfect_crystal": -0.84}]}, "+2": {"guest": 1.22, "nearest_neighbours": [{"element": "Zn", "count": 4, "mean_charge": 0.77, "in_the_perfect_crystal": 0.84}, {"element": "Se", "count": 6, "mean_charge": -0.86, "in_the_perfect_crystal": -0.84}]}, "+1": {"guest": 1.06, "nearest_neighbours": [{"element": "Zn", "count": 4, "mean_charge": 0.72, "in_the_perfect_crystal": 0.84}, {"element": "Se", "count": 6, "mean_charge": -0.87, "in_the_perfect_crystal": -0.84}]}}}, "second_code": {"method": "Our DFT code repeated the stable states in r²SCAN as single points on VASP's structures and spins, with its own PAW files and its own energies of the elements. It then searched each for a lower electronic state, with the spin free and the atoms held. The structures, the band edges, any change in a larger supercell and any hydrogen-like estimate are taken from the first calculation, so those aren't checked.", "levels_above_valence_band": {"(+4/+3)": {"VASP_eV": 0.26, "dft_eV": 0.24, "difference_as_percent_of_the_gap": -0.8}, "(+3/+2)": {"VASP_eV": 0.41, "dft_eV": 0.42, "difference_as_percent_of_the_gap": 0.6}, "(+2/+1)": {"VASP_eV": 1.93, "dft_eV": 1.95, "difference_as_percent_of_the_gap": 0.8}}, "formation_energy_from_the_elements_in_mid_gap": {"VASP_eV": 3.68, "dft_eV": 3.61, "difference_as_percent": -2.0}, "search_by_charge": {"+4": "It found no state more than 0.05 eV lower.", "+3": "It found no state more than 0.05 eV lower.", "+2": "It found no state more than 0.05 eV lower.", "+1": "It found no state more than 0.05 eV lower."}}}, "HSE06": {"method": {"name": "HSE06 supercell at one k-point, with the atoms relaxed from where r²SCAN left them after a search in PBEsol, and from the structures that were supplied afterwards, and corrected for its size, with r²SCAN's changes of energy in a larger supercell of 128 atoms", "program": "Our DFT code, after the semilocal runs in VASP 6.6.1, with our own scripts for the search, the relaxations and the size correction", "known_error": "As it's run here, against 9 measured levels of interstitials (all in Si or Ge), this method was 0.13 eV off on average, or 12% of the gap (28% at worst), where guessing mid-gap is 26% off. Any that it didn't find in the gap (2) count as at its edge. That missed our pass mark, since it lacked over a fifth of the levels. It gave no value for 1 more. As it's run here, against 33 measured levels of 4d and 5d metals on a site (21 in Si or Ge), this method was 0.12 eV off on average, or 10% of the gap (32% at worst), and mostly too high, where guessing mid-gap is 26% off. Any that it didn't find in the gap (6) count as at its edge. That passed our mark. The tests of the method as it's run here weren't blind: the calculation, and our rules for which values count, were refined after results on those cases had been seen, though nothing was fitted to them."}, "values": {"host_band_gap_eV": 2.42, "stable_charges": [4, 3, 2, 1, 0], "further_charges_may_be_stable": true, "transition_levels": [{"charges": "+4/+3", "above_valence_band_eV": 0.14, "below_conduction_band_eV": 2.28}, {"charges": "+3/+2", "above_valence_band_eV": 0.4, "below_conduction_band_eV": 2.02}, {"charges": "+2/+1", "above_valence_band_eV": 2.04, "below_conduction_band_eV": 0.38}, {"charges": "+1/0", "above_valence_band_eV": null, "below_conduction_band_eV": null}], "capture_of_a_carrier": {"charge_before": 3, "captures": "electron", "zero_phonon_line_eV": 2.02, "relaxation_energy_eV": 0.22, "mean_phonon_energy_meV": 24, "huang_rhys_factor": 9.3, "classical_barrier_to_nonradiative_capture_eV": 3.65, "emission_peak_if_radiative_eV": 1.8, "emission_width_at_300_K_eV": 0.26}}}, "DD-RSH-CAM": {"method": {"name": "DD-RSH-CAM supercell at one k-point, with the atoms relaxed from where r²SCAN left them after a search in PBEsol, and from the structures that were supplied afterwards, and corrected for its size, with r²SCAN's changes of energy in a larger supercell of 128 atoms", "program": "Our DFT code, after the semilocal runs in VASP 6.6.1, with our own scripts for the search, the relaxations and the size correction", "known_error": "As it's run here, against 9 measured levels of interstitials (all in Si or Ge), this method was 0.23 eV off on average, or 20% of the gap (54% at worst), and mostly too high, where guessing mid-gap is 26% off. Any that it didn't find in the gap (2) count as at its edge. That missed our pass mark, since it lacked over a fifth of the levels. It gave no value for 1 more. As it's run here, against 31 measured levels of 4d and 5d metals on a site (21 in Si or Ge), this method was 0.17 eV off on average, or 13% of the gap (32% at worst), and mostly too high, where guessing mid-gap is 25% off. Any that it didn't find in the gap (6) count as at its edge. That passed our mark. It gave no value for 2 more. The tests of the method as it's run here weren't blind: the calculation, and our rules for which values count, were refined after results on those cases had been seen, though nothing was fitted to them."}, "values": {"host_band_gap_eV": 3.08, "stable_charges": [4, 3, 2, 1, 0], "further_charges_may_be_stable": true, "transition_levels": [{"charges": "+4/+3", "above_valence_band_eV": 0.36, "below_conduction_band_eV": 2.72}, {"charges": "+3/+2", "above_valence_band_eV": 0.61, "below_conduction_band_eV": 2.48}, {"charges": "+2/+1", "above_valence_band_eV": 2.46, "below_conduction_band_eV": 0.63}, {"charges": "+1/0", "above_valence_band_eV": null, "below_conduction_band_eV": null}], "capture_of_a_carrier": {"charge_before": 1, "captures": "hole", "zero_phonon_line_eV": 2.46, "relaxation_energy_eV": 0.39, "mean_phonon_energy_meV": 21, "huang_rhys_factor": 18.4, "classical_barrier_to_nonradiative_capture_eV": 2.77, "emission_peak_if_radiative_eV": 2.07, "emission_width_at_300_K_eV": 0.34}}}}, "agreement": "The functionals r²SCAN, HSE06 and DD-RSH-CAM agree that this defect can turn positive (a donor level), and that it is stable at a charge of +4, +3, +2, +1 and 0. A level counts here however deep it is, and needn't dope the crystal. Further charges may be stable in each. Of the levels that can be compared, (+4/+3) differs most: r²SCAN, HSE06 and DD-RSH-CAM put it 11%, 6% and 12% of the way up their gaps, and differ by 6% of the gap. Levels that aren't settled in r²SCAN, HSE06 and DD-RSH-CAM are left out of this comparison, and may differ more. These results aren't independent: they share the structures that were supplied, the hybrids otherwise start from r²SCAN's structures and spins, or from each other's, and try no other charge, and r²SCAN takes HSE06's band edges.", "formation_energy_from_the_elements_in_mid_gap": {"about": "The guest comes from its element at 0 K, and any atom that it replaces returns to its own, so no compound limits their chemical potentials. The Fermi level is in the middle of HSE06's gap, and each method has its own lowest charge there. The elements have r²SCAN's structures and magnetic orders in each method, but for weak moments and moves worth under 0.05 eV, and any change that r²SCAN found in a larger supercell is added in each. Unless it's noted otherwise, the r²SCAN and rev-vdW-DF2 values are VASP's, shifted by our DFT code's difference from it on single points in r²SCAN. The HSE06 value comes from the same code and supercells as its levels, with no dispersion forces. The rev-vdW-DF2 value comes from single points in VASP on r²SCAN's structures and spins, at each charge within 0.5 eV of the lowest in r²SCAN. HSE06's and rev-vdW-DF2's formation energies haven't been checked against measurements. HSE06's value rests on elemental Ta, and a hybrid is poorly suited to a metal with partly filled d bands.", "r²SCAN": {"program": "VASP, shifted towards our DFT code", "charge": 2, "energy_eV": 3.61}, "HSE06": {"program": "our DFT code", "charge": 2, "energy_eV": 3.5, "by_charge_with_fermi_level_at_valence_band_top_eV": {"+4": 0.54, "+3": 0.68, "+2": 1.08, "+1": 3.12}}, "rev-vdW-DF2": {"program": "VASP, shifted towards our DFT code", "charge": 2, "energy_eV": 3.85}, "agreement": {"on_the_sign": "they agree", "spread_eV": 0.35, "spread_as_percent_of_the_mean_size": 10}}, "explaining_quantities": {"about": "These are for the first supercell, and the charges that came out stable, except those whose energy is only an estimate. Each functional relaxes from the last one's structure, and stops once it's predicted to gain under 8 meV more (16 in r²SCAN, after its first step), so distances may be a few hundredths of an Å off its own minimum, or still the last one's. One k-point can split bonds that should be equal, by as much as 6% for a soft centre in a narrow gap, and so a splitting of that size doesn't show a real distortion. A guest's move off its site may be false too. Orbitals are Kohn–Sham ones at the supercell's one k-point, which misses the band edges, and count from that functional's own valence-band top with no correction for the cell's charge, so they aren't transition levels. The nearest atoms needn't all be bonded.", "host_band_edges_on_r²SCAN's_structure_with_the_mean_potentials_aligned": {"r²SCAN": {"valence_band_top_eV": 0.0, "conduction_band_bottom_eV": 1.86}, "HSE06": {"valence_band_top_eV": -0.34, "conduction_band_bottom_eV": 2.08}}, "host_static_permittivity_in_r²SCAN_principal_values": [9.5, 9.5, 9.5], "r²SCAN": {"moments_and_shares": "within VASP's atomic spheres", "by_charge": {"+4": {"no_atom_moved_in_this_functional": true, "nearest_atoms_Å": {"Se": [2.45, 2.45, 2.5, 2.5], "Zn": [2.95]}, "largest_move_of_a_host_atom_Å": 2.81, "the_cell's_moment_μB": 1, "moment_on_the_guest_μB": 0.62, "highest_filled_orbital": {"eV": 0.56, "percent_on_the_guest": 62}, "lowest_empty_orbital": {"eV": 1.19, "percent_on_the_guest": 70}}, "+3": {"nearest_atoms_Å": {"Se": [2.7, 2.77, 2.79, 2.8, 2.8, 2.8], "Zn": [2.73, 2.74, 2.78, 2.78]}, "largest_move_of_a_host_atom_Å": 0.35, "the_cell's_moment_μB": 2, "moment_on_the_guest_μB": 1.21, "highest_filled_orbital": {"eV": 0.35, "percent_on_the_guest": 62}, "lowest_empty_orbital": {"eV": 0.94, "percent_on_the_guest": 67}}, "+2": {"nearest_atoms_Å": {"Zn": [2.71, 2.71, 2.72, 2.73], "Se": [2.81, 2.82, 2.82, 2.82, 2.82, 2.82]}, "largest_move_of_a_host_atom_Å": 0.27, "the_cell's_moment_μB": 3, "moment_on_the_guest_μB": 1.69, "highest_filled_orbital": {"eV": 0.81, "percent_on_the_guest": 62}, "lowest_empty_orbital": {"eV": 2.31, "percent_on_the_guest": 52}}, "+1": {"nearest_atoms_Å": {"Zn": [2.51, 2.74, 2.78, 2.78], "Se": [2.82, 2.83, 2.83, 2.87, 2.88, 2.88]}, "largest_move_of_a_host_atom_Å": 0.28, "the_cell's_moment_μB": 2, "moment_on_the_guest_μB": 1.17, "highest_filled_orbital": {"eV": 1.81, "percent_on_the_guest": 49}, "lowest_empty_orbital": {"eV": 2.63, "percent_on_the_guest": 48}}}}, "HSE06": {"moments_and_shares": "Hirshfeld's and Voronoi's, in our DFT code", "by_charge": {"+4": {"nearest_atoms_Å": {"Se": [2.45, 2.45, 2.49, 2.49], "Zn": [2.99]}, "largest_move_of_a_host_atom_Å": 2.82, "the_cell's_moment_μB": 1, "moment_on_the_guest_μB": 0.72, "highest_filled_orbital": {"eV": 0.51, "percent_on_the_guest": 51}, "lowest_empty_orbital": {"eV": 1.83, "percent_on_the_guest": 56}}, "+3": {"nearest_atoms_Å": {"Se": [2.68, 2.75, 2.77, 2.77, 2.77, 2.78], "Zn": [2.75, 2.75, 2.79, 2.79]}, "largest_move_of_a_host_atom_Å": 0.36, "the_cell's_moment_μB": 2, "moment_on_the_guest_μB": 1.37, "highest_filled_orbital": {"eV": 0.33, "percent_on_the_guest": 50}, "lowest_empty_orbital": {"eV": 1.59, "percent_on_the_guest": 54}}, "+2": {"nearest_atoms_Å": {"Zn": [2.73, 2.73, 2.74, 2.74], "Se": [2.79, 2.79, 2.79, 2.79, 2.79, 2.79]}, "largest_move_of_a_host_atom_Å": 0.28, "the_cell's_moment_μB": 3, "moment_on_the_guest_μB": 1.94, "highest_filled_orbital": {"eV": 0.85, "percent_on_the_guest": 51}, "lowest_empty_orbital": {"eV": 3.0, "percent_on_the_guest": 36}}, "+1": {"nearest_atoms_Å": {"Zn": [2.52, 2.76, 2.79, 2.79], "Se": [2.79, 2.8, 2.8, 2.83, 2.84, 2.85]}, "largest_move_of_a_host_atom_Å": 0.3, "the_cell's_moment_μB": 2, "moment_on_the_guest_μB": 1.36, "highest_filled_orbital": {"eV": 2.0, "percent_on_the_guest": 40}, "lowest_empty_orbital": {"eV": 3.34, "percent_on_the_guest": 27}}}}, "DD-RSH-CAM": {"moments_and_shares": "Hirshfeld's and Voronoi's, in our DFT code", "by_charge": {"+4": {"nearest_atoms_Å": {"Se": [2.45, 2.45, 2.5, 2.5], "Zn": [3.06]}, "largest_move_of_a_host_atom_Å": 2.85, "the_cell's_moment_μB": 1, "moment_on_the_guest_μB": 0.77, "highest_filled_orbital": {"eV": 0.37, "percent_on_the_guest": 52}, "lowest_empty_orbital": {"eV": 2.25, "percent_on_the_guest": 57}}, "+3": {"nearest_atoms_Å": {"Se": [2.68, 2.74, 2.75, 2.76, 2.76, 2.76], "Zn": [2.77, 2.77, 2.81, 2.81]}, "largest_move_of_a_host_atom_Å": 0.38, "the_cell's_moment_μB": 2, "moment_on_the_guest_μB": 1.41, "highest_filled_orbital": {"eV": 0.26, "percent_on_the_guest": 50}, "lowest_empty_orbital": {"eV": 2.05, "percent_on_the_guest": 54}}, "+2": {"nearest_atoms_Å": {"Zn": [2.74, 2.74, 2.75, 2.75], "Se": [2.78, 2.78, 2.78, 2.78, 2.78, 2.78]}, "largest_move_of_a_host_atom_Å": 0.3, "the_cell's_moment_μB": 3, "moment_on_the_guest_μB": 1.99, "highest_filled_orbital": {"eV": 0.82, "percent_on_the_guest": 52}, "lowest_empty_orbital": {"eV": 3.57, "percent_on_the_guest": 37}}, "+1": {"nearest_atoms_Å": {"Zn": [2.54, 2.77, 2.79, 2.79], "Se": [2.79, 2.8, 2.8, 2.81, 2.81, 2.82]}, "largest_move_of_a_host_atom_Å": 0.31, "the_cell's_moment_μB": 2, "moment_on_the_guest_μB": 1.38, "highest_filled_orbital": {"eV": 2.25, "percent_on_the_guest": 42}, "lowest_empty_orbital": {"eV": 3.92, "percent_on_the_guest": 31}}}}}, "structure": {"host": {"relaxed_in": "r²SCAN", "relaxed_by": "our DFT code", "cell": {"a": 5.667}, "sites": [["Zn", "4a", 0, 0, 0], ["Se", "4c", 0.25, 0.25, 0.25]], "starting_structure": "a measured one from the Crystallography Open Database"}, "defect_in_r²SCAN": {"supercell_vectors_Å": [[-8.5, 0.0, 8.5], [0.0, 8.5, 8.5], [-8.5, 8.5, 0.0]], "the_16_nearest_atoms_from_the_guest_by_charge_Å": {"+4": [["Se", -1.48, -1.29, 1.46], ["Se", 1.46, -1.29, -1.48], ["Se", -1.44, 1.46, -1.43], ["Se", 1.44, 1.46, 1.43], ["Zn", -0.01, 2.95, 0.0], ["Zn", 0.06, -2.77, 2.87], ["Zn", 2.88, -2.78, 0.06], ["Zn", -0.08, -2.78, -2.89], ["Zn", -2.89, -2.78, -0.08], ["Zn", -2.92, 0.23, 2.9], ["Zn", 2.9, 0.23, -2.91], ["Zn", 2.97, -0.01, 2.97], ["Zn", -2.98, -0.01, -2.98], ["Zn", 3.05, 3.06, -0.1], ["Zn", -0.11, 3.07, 3.06], ["Zn", -3.07, 3.07, 0.09]], "+3": [["Se", 0.0, -2.7, -0.01], ["Zn", 1.59, 1.61, 1.54], ["Zn", -1.57, 1.6, -1.57], ["Se", -0.04, 0.0, 2.77], ["Zn", 1.64, -1.52, -1.65], ["Zn", -1.65, -1.54, 1.62], ["Se", -2.79, 0.0, 0.02], ["Se", 0.0, 2.8, -0.01], ["Se", 0.03, 0.0, -2.8], ["Se", 2.8, 0.0, -0.03], ["Zn", 1.46, -4.23, 1.45], ["Zn", -1.46, -4.24, -1.47], ["Zn", 1.46, -1.43, 4.27], ["Zn", 4.29, -1.44, 1.45], ["Zn", -4.28, -1.44, -1.46], ["Zn", -1.46, -1.44, -4.29]], "+2": [["Zn", -1.56, 1.57, -1.56], ["Zn", 1.56, 1.58, 1.56], ["Zn", -1.58, -1.57, 1.57], ["Zn", 1.57, -1.57, -1.58], ["Se", 0.0, 2.81, 0.0], ["Se", 0.01, -0.01, -2.82], ["Se", 2.82, -0.01, -0.02], ["Se", -2.82, -0.01, 0.01], ["Se", -0.02, 0.0, 2.82], ["Se", 0.0, -2.82, 0.0], ["Zn", 4.26, -1.45, 1.44], ["Zn", 1.44, -1.45, 4.26], ["Zn", 1.45, -4.26, 1.44], ["Zn", -1.44, -1.45, -4.26], ["Zn", -4.27, -1.45, -1.44], ["Zn", -1.45, -4.27, -1.45]], "+1": [["Zn", -1.46, 1.43, -1.45], ["Zn", 1.62, 1.49, 1.63], ["Zn", -1.5, -1.65, 1.67], ["Zn", 1.67, -1.64, -1.51], ["Se", 0.16, 2.81, 0.16], ["Se", -2.82, -0.17, 0.22], ["Se", 0.22, -0.16, -2.82], ["Se", 0.07, -2.87, 0.07], ["Se", 2.87, -0.07, 0.04], ["Se", 0.04, -0.08, 2.88], ["Zn", -4.17, -1.52, -1.32], ["Zn", -1.32, -1.52, -4.18], ["Zn", -1.35, 4.19, 1.54], ["Zn", 1.54, 4.2, -1.34], ["Zn", -4.19, 1.35, 1.56], ["Zn", 1.57, 1.35, -4.19]]}}}, "notes": {"on all the methods": ["Charges from +5 to −1 were calculated, in a supercell of 54 atoms whose images lie 12.0 Å apart. There, at one mean-value k-point, away from Γ, VASP relaxed 100 defect structures with PBEsol, and then, with r²SCAN, the best at each charge that the defect held. A relaxation stops, often at its first step in the second functional, once it is predicted to gain under 4 meV more in the first or 8 meV in the second (16 after its first step), and that gain is counted. One that runs out of steps may have up to 50 meV left. The size correction (after Kumagai and Oba) uses a static permittivity of 9.5. Of the structures in PBEsol, 64 began from random places, at charges of +5, +4, +3, +2, +1 and 0. Where PBEsol left other forms near the best there, the lowest few were relaxed in r²SCAN too. Last, eight in PBEsol began from the best structure of a nearby charge. That stage, with its finds carried to nearby charges, lowered the first supercell's own state by 0.08 eV at +4. After all that, two more structures were supplied, since other runs of ours suggested a lower state or a further stable charge. At +5 and +4 there were two that we had reached by relaxations, at this charge or others, from a starting structure with the guest in a host atom's place and that atom beside it. Each was relaxed in r²SCAN in the first supercell and, if it was sound there, in the larger one, which decides. That lowered r²SCAN's own state by 0.26 eV at +5 and 0.36 eV at +4. Each form that we had reached so was also tried in PBEsol at any nearby charge where it seemed promising, and only the best were supplied.", "But for what was supplied, only its likeliest places and some random ones were calculated, so a lower one may have been missed.", "A guest that takes a host atom's site, and leaves that atom between the others, can count as this defect too, but the search often misses such forms. The values aren't compared with those of the two as separate defects, which may cost less.", "At a charge of +4 it has in effect taken one Zn's site in the first supercell, so the atom without a site is the host's.", "Only the nearest neighbours are listed, so longer bonds may be left out.", "Every value leaves out spin–orbit coupling, which in r²SCAN narrows the host's gap by 0.12 eV (7%). It is strong in the 5d shell of Ta, so any level or spin that involves that shell is less sure.", "The host was relaxed with its symmetry kept. On a coarser k-mesh that both codes took, VASP's gap with the supercell's PAW files differs from our DFT code's in HSE06 by −0.020 eV (−0.8%), and in DD-RSH-CAM by −0.033 eV (−1.1%).", "DD-RSH-CAM's share of exact exchange comes from the electronic permittivity in r²SCAN, and wasn't made self-consistent. Fitted to the screening in the random-phase approximation on r²SCAN's bands, its inverse range is 1.23 Å⁻¹.", "The search can still miss a lower structure. In 91 settled defects of a random sample, twelve further random starting structures at each charge that they held lowered the least energy at some Fermi level by over 0.1 eV in 11, in r²SCAN's first supercell. The median of those falls was 0.4 eV (17% of the gap), and the largest 1.9 eV. Counting unstable charges too, 27 of 424 states fell by over 0.1 eV. This record's values include no such further random structures.", "At a charge of +4, the stage with random starts replaced the search's earlier state, for a gain of under 0.5 eV. That earlier state didn't go on to any larger supercell or hybrid, where it could be the lower. ", "To scale any error here, 0.1 eV is 4.1% of this crystal's gap in HSE06. The tests and other runs of ours that the methods' notes cite mostly used earlier builds of the programs."], "on r²SCAN": ["Aligned by the mean electrostatic potential, HSE06's valence-band top lies 0.34 eV below r²SCAN's, and its conduction-band bottom 0.22 eV above r²SCAN's, whose gap is 1.86 eV with the supercell's settings. Unless it is said below, a deep level stays put while those edges move, so its depth changes by that edge's shift.", "With r²SCAN, VASP also relaxed the states that are stable or nearly so in a larger supercell, of 128 atoms whose images lie 16.0 Å apart, and corrected them likewise. That changed their energies by −0.09 eV at +5, −0.03 eV at +4, −0.07 eV at +3, −0.05 eV at +2, −0.02 eV at +1 and 0.00 eV at 0. The results include those changes, while the structures and the relaxation that follows a capture are the first cell's. Any other charge takes the change of the nearest one that was repeated. Counting from the valence-band top, the first cell alone gave (+4/+3) at 0.30 eV; (+3/+2) at 0.38 eV; (+2/+1) at 1.91 eV; (+1/0) not settled.", "The level (+1/0) isn't given: a further electron may well be held like the one before it, but this method can't show how deeply. It isn't known whether the defect can turn negative.", "At a charge of +3, with two unpaired electrons and 82% of the atoms' spin on one Ta, it has 6 Se at 2.70 to 2.80 Å and 4 Zn at 2.73 to 2.78 Å. At a charge of +2, with three unpaired electrons and 79% of the atoms' spin on one Ta, it has 4 Zn at 2.72 Å and 6 Se at 2.82 Å. At a charge of +4, with one unpaired electron and 81% of the atoms' spin on one Ta, it has 4 Se at 2.45 to 2.50 Å and 1 Zn at 2.95 Å, and one Zn atom has moved 2.8 Å away from it. At a charge of +1, with two unpaired electrons and 80% of the atoms' spin on one Ta, it has 4 Zn at 2.51 to 2.78 Å and 6 Se at 2.82 to 2.88 Å.", "At a charge of −1 it or the atoms near it can rearrange, but the best such structure that was found misses being stable by 0.66 eV where it comes nearest: it has 3 Zn at 2.46 Å and 4 Se at 2.54 to 3.00 Å, and 2 Zn atoms have moved 0.9 to 1.0 Å off their sites.", "From its element at 0 K, whatever else that would form, it costs 0.06 eV less.", "At a charge of +1 the defect can capture a hole from the valence-band top, which frees 1.93 eV. The atoms then move, by 3.7 amu^½ Å in mass-weighted distance, and give 0.43 eV to phonons, so the emission peaks at 1.50 eV. Of that relaxation, 0.13 eV is the correction for the cell's size, mostly for the ions' polarisation beyond it. The motion and its forces are only those within the cell. By the forces that set off that motion, the phonons' mean energy is 20 meV, and so the Huang–Rhys factor is 22. That makes the band 0.22 eV wide at half its height in the cold, and 0.36 eV at 300 K. The two states' parabolas cross 1.3 eV up, which is the classical barrier to capture without light. Any error in HSE06's gap passes into these energies. Stiff modes rule the phonons' mean energy, so the Huang–Rhys factor is a lower bound. This isn't the light of a transition within Ta's own d or f shells, which wasn't calculated. In our tests of an earlier version of this method in GaN, emission peaks were 0.15 to 0.9 eV too low, or 4 to 26% of its gap.", "Where Ta has a partly filled d or f shell, its levels are less sure, since r²SCAN misplaces such a shell. That near the valence-band top, and at so high a charge, (+4/+3) may not lie in the gap at all, given the error of the correction for the cell's size.", "These further numbers aren't settled. By r²SCAN's own states, at +5, +4, +3, +2, +1, 0 and −1, (+1/0) lies 0.16 eV inside the conduction band.", "These numbers aren't settled, and are only for information. With the Fermi level at the valence-band top, the formation energy came out at 5.58 eV or less at a charge of 0. A bound isn't a run's energy, but that of the next charge with a weakly bound carrier added.", "At a charge of +5, where it isn't stable, the last carriers may be the band's own, which only so small a cell holds near the defect. The size correction reaches 4.7 eV in the first supercell, so the energy at a charge of +5, +4 and +3 is less sure. The level (+4/+3) lies inside r²SCAN's own valence band, and would leave the gap if it moved with that edge to HSE06's. The charge +3 is stable by only 0.07 eV, which is within this method's error, so it may not be stable at all. HSE06 often makes so wide a gap too narrow, by a few tenths of an eV or, in the widest, by over 2 eV, so levels may lie further from one edge or both than is given, and one just inside the true gap may be missed. The edges' error also passes into the formation energies of charged states, and of those with a shallow or localised carrier.", "The chemical potentials rest on energies at 0 K in r²SCAN, by our DFT code, of the elements, the host and any competing phases, each relaxed within its symmetry and searched for lower magnetic states in small cells. Those phases were picked from lists of known and predicted crystals by earlier calculations and learned potentials' estimates, so one may have been missed. Unmeasured cells that seem to be only the host with a little of the guest weren't counted.", "The potentials depend on a compound of which our lists have no measured structure. If it isn't really so stable, the defect would usually cost less."], "on HSE06": ["Our DFT code then relaxed the perfect cell and nine of the defect's structures in HSE06, on the same lattice. The perfect cell's atoms hardly moved. The valence-band top is the perfect cell's highest level, moved by HSE06's step from its k-point to the true top, and the gap of 2.4 eV is HSE06's by our DFT code.", "At each structure's end our DFT code searched for a lower electronic state, with the net spin free. The atoms were held in that search, so it can miss a state that is lower only once they have moved. For the states that count it found none more than 0.03 eV lower.", "Last, this hybrid relaxed the defect straight from each supplied structure. At +5 and +4 that gave the state that counts, whose gain on relaxing is from there.", "With r²SCAN, VASP also relaxed the states that are stable or nearly so in a larger supercell, of 128 atoms whose images lie 16.0 Å apart, and corrected them likewise. That changed their energies by −0.09 eV at +5, −0.03 eV at +4, −0.07 eV at +3, −0.05 eV at +2, −0.02 eV at +1 and 0.00 eV at 0. HSE06 wasn't run in that cell, and its energies at those charges are given the same changes. Any other charge takes the change of the nearest one that was repeated.", "As the Fermi level rises through the gap, the defect's charge goes from +4 to +3, then +2, then +1, then 0. (+4/+3) lies 0.14 eV above the valence-band top and 2.28 eV below the conduction-band bottom. (+3/+2) lies 0.40 eV above the valence-band top and 2.02 eV below the conduction-band bottom. (+2/+1) lies 2.04 eV above the valence-band top and 0.38 eV below the conduction-band bottom. (+1/0) isn't settled: at a charge of 0, a further electron may well be held like the one before it, but this method can't show by how much. It isn't known whether the defect can turn negative.", "Counting from the valence-band top, the study from r²SCAN's energies, in the same gap, has (+4/+3) at 0.26 eV; (+3/+2) at 0.41 eV; (+2/+1) at 1.93 eV; (+1/0) not settled.", "At a charge of +3, with two unpaired electrons and 68% of the atoms' spin on one Ta, it has 6 Se at 2.68 to 2.78 Å and 4 Zn at 2.75 to 2.79 Å. At a charge of +4, with one unpaired electron and 72% of the atoms' spin on one Ta, it has 4 Se at 2.45 to 2.49 Å and 1 Zn at 2.99 Å, and one Zn atom has moved 2.8 Å away from it. At a charge of +2, with three unpaired electrons and 65% of the atoms' spin on one Ta, it has 4 Zn at 2.73 Å and 6 Se at 2.79 Å. At a charge of +1, with two unpaired electrons and 68% of the atoms' spin on one Ta, it has 4 Zn at 2.52 to 2.79 Å and 6 Se at 2.79 to 2.85 Å.", "The defect's own relaxation in HSE06 gained 0.01 eV at +5, 0.01 eV at +4, 0.02 eV at +3, 0.02 eV at +2, 0.03 eV at +1, 0.03 eV at 0 and 0.03 eV at −1.", "At a charge of +3 the defect can capture an electron from the conduction-band bottom, which frees 2.02 eV. The atoms then move, by 1.9 amu^½ Å in mass-weighted distance, and give 0.22 eV to phonons, so the emission peaks at 1.80 eV. Of that relaxation, 0.06 eV is the correction for the cell's size, mostly for the ions' polarisation beyond it. The motion and its forces are only those within the cell. By the forces that set off that motion, the phonons' mean energy is 24 meV, and so the Huang–Rhys factor is 9.3. That makes the band 0.17 eV wide at half its height in the cold, and 0.26 eV at 300 K. The two states' parabolas cross 3.7 eV up, which is the classical barrier to capture without light. Any error in HSE06's gap passes into these energies. Stiff modes rule the phonons' mean energy, so the Huang–Rhys factor is a lower bound. This isn't the light of a transition within Ta's own d or f shells, which wasn't calculated. This hybrid's light, as it's calculated here, wasn't checked against measurement.", "Where Ta has a partly filled d or f shell, its levels are less sure, since its starting structures and spins come mostly from semilocal functionals, and a hybrid too can misplace such a shell. That near the valence-band top, and at so high a charge, (+4/+3) may not lie in the gap at all, given the error of the correction for the cell's size.", "These further numbers aren't settled. By HSE06's own states, at +5, +4, +3, +2, +1, 0 and −1, (+1/0) lies 0.30 eV inside the conduction band.", "HSE06 often makes so wide a gap too narrow, by a few tenths of an eV or, in the widest, by over 2 eV, so levels may lie further from one edge or both than is given, and one just inside the true gap may be missed."], "on DD-RSH-CAM": ["Our DFT code then relaxed the perfect cell and nine of the defect's structures in DD-RSH-CAM, on the same lattice. The perfect cell's atoms hardly moved. The valence-band top is the perfect cell's highest level, moved by DD-RSH-CAM's step from its k-point to the true top, and the gap of 3.1 eV is DD-RSH-CAM's by our DFT code. DD-RSH-CAM's share of exact exchange falls from 100% at short range to 16% at long range, which is the inverse of the crystal's electronic permittivity, and is half way between at 0.4 Å.", "At each structure's end our DFT code searched for a lower electronic state, with the net spin free. The atoms were held in that search, so it can miss a state that is lower only once they have moved. For the states that count it found none more than 0.03 eV lower.", "Last, this hybrid relaxed the defect straight from each supplied structure. At +5 and +4 that gave the state that counts, whose gain on relaxing is from there.", "With r²SCAN, VASP also relaxed the states that are stable or nearly so in a larger supercell, of 128 atoms whose images lie 16.0 Å apart, and corrected them likewise. That changed their energies by −0.09 eV at +5, −0.03 eV at +4, −0.07 eV at +3, −0.05 eV at +2, −0.02 eV at +1 and 0.00 eV at 0. DD-RSH-CAM wasn't run in that cell, and its energies at those charges are given the same changes. Any other charge takes the change of the nearest one that was repeated.", "As the Fermi level rises through the gap, the defect's charge goes from +4 to +3, then +2, then +1, then 0. (+4/+3) lies 0.36 eV above the valence-band top and 2.72 eV below the conduction-band bottom. (+3/+2) lies 0.61 eV above the valence-band top and 2.48 eV below the conduction-band bottom. (+2/+1) lies 2.46 eV above the valence-band top and 0.63 eV below the conduction-band bottom. (+1/0) isn't settled: at a charge of 0, a further electron may well be held like the one before it, but this method can't show by how much. It isn't known whether the defect can turn negative.", "Counting from the valence-band top, the study from r²SCAN's energies, in HSE06's gap of 2.4 eV, has (+4/+3) at 0.26 eV; (+3/+2) at 0.41 eV; (+2/+1) at 1.93 eV; (+1/0) not settled. That puts (+4/+3) 2.16 eV, (+3/+2) 2.01 eV and (+2/+1) 0.49 eV below HSE06's conduction-band bottom.", "At a charge of +3, with two unpaired electrons and 70% of the atoms' spin on one Ta, it has 6 Se at 2.68 to 2.76 Å and 4 Zn at 2.77 to 2.81 Å. At a charge of +4, with one unpaired electron and 76% of the atoms' spin on one Ta, it has 4 Se at 2.45 to 2.50 Å, and one Zn atom has moved 2.9 Å away from it. At a charge of +2, with three unpaired electrons and 66% of the atoms' spin on one Ta, it has 4 Zn at 2.75 Å and 6 Se at 2.78 Å. At a charge of +1, with two unpaired electrons and 69% of the atoms' spin on one Ta, it has 4 Zn at 2.54 to 2.79 Å and 6 Se at 2.79 to 2.82 Å.", "At a charge of −1 it can rearrange, but the best such structure that was found misses being stable by 0.74 eV where it comes nearest: it has 3 Zn at 2.50 Å and 4 Se at 2.51 to 2.91 Å, and 2 Zn atoms have moved 0.8 to 0.9 Å off their sites.", "The defect's own relaxation in DD-RSH-CAM gained 0.03 eV at +5, 0.02 eV at +4, 0.06 eV at +3, 0.06 eV at +2, 0.07 eV at +1, 0.07 eV at 0 and 0.11 eV at −1.", "At a charge of +1 the defect can capture a hole from the valence-band top, which frees 2.46 eV. The atoms then move, by 3.3 amu^½ Å in mass-weighted distance, and give 0.39 eV to phonons, so the emission peaks at 2.07 eV. Of that relaxation, 0.12 eV is the correction for the cell's size, mostly for the ions' polarisation beyond it. The motion and its forces are only those within the cell. By the forces that set off that motion, the phonons' mean energy is 21 meV, and so the Huang–Rhys factor is 18. That makes the band 0.21 eV wide at half its height in the cold, and 0.34 eV at 300 K. The two states' parabolas cross 2.8 eV up, which is the classical barrier to capture without light. Any error in DD-RSH-CAM's gap passes into these energies. Stiff modes rule the phonons' mean energy, so the Huang–Rhys factor is a lower bound. This isn't the light of a transition within Ta's own d or f shells, which wasn't calculated. This hybrid's light, as it's calculated here, wasn't checked against measurement.", "Where Ta has a partly filled d or f shell, its levels are less sure, since its starting structures and spins come mostly from semilocal functionals, and a hybrid too can misplace such a shell.", "These further numbers aren't settled. By DD-RSH-CAM's own states, at +5, +4, +3, +2, +1, 0 and −1, (+1/0) lies 0.06 eV inside the conduction band."]}, "run_times": ["HSE06 single point, with a search for lower states, in our DFT code, 2 runs (54 to 55 atoms): 165 to 189 s each on 8 vCPUs (AMD EPYC).", "HSE06 relaxation, with a search for lower states, in our DFT code, 8 runs (54 to 55 atoms): 67 to 1,026 s each on 8 vCPUs (AMD EPYC, Intel Xeon).", "HSE06 band edges of the host in our DFT code (2 atoms): 4 s on 16 vCPUs (AMD EPYC).", "DD-RSH-CAM single point, with a search for lower states, in our DFT code, 2 runs (54 to 55 atoms): 207 to 286 s each on 8 vCPUs (AMD EPYC).", "DD-RSH-CAM relaxation, with a search for lower states, in our DFT code, 8 runs (54 to 55 atoms): 143 to 2,283 s each on 8 vCPUs (AMD EPYC, Intel Xeon).", "DD-RSH-CAM band edges of the host in our DFT code (2 atoms): 8 s on 16 vCPUs (AMD EPYC).", "HSE06 relaxation, with a search for lower states, in our DFT code, 2 runs (55 atoms): 23 to 29 s each on one H100.", "DD-RSH-CAM relaxation, with a search for lower states, in our DFT code, 2 runs (55 atoms): 28 to 37 s each on one H100.", "HSE06 single point of a reference in our DFT code (1 atoms): 13 s on 8 vCPUs (AMD EPYC).", "r²SCAN single point, with a search for lower states, in our DFT code, 5 runs (54 to 55 atoms): 35 to 151 s each on 8 vCPUs (AMD EPYC, AMD EPYC 9755).", "r²SCAN single point of a reference in our DFT code (1 atoms): 16 s on 8 vCPUs (Intel Xeon)."]}